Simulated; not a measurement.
{"formula": "TiMnSi", "space_group": "P-62m", "property": "relaxed structure and formation energy", "method": {"name": "r²SCAN", "program": "dft", "known_error": "On magnetic metals in our tests, it missed measured formation enthalpies by 0.08 eV per atom and volumes by 2% on average. Its competing phases and elements may have used one too. Put on one zero, their energies agreed within 0.13 meV per atom in nine of ten, but about one magnetic run in fifty ended in another state."}, "notes": ["A learned potential took the relaxation's first steps, and DFT finished it. No distortion of lower symmetry was looked for, except any that an order of spins or orbitals brings, so the crystal may be unstable against one.", "The hull is built from a list of measured and predicted phases of these elements, in the same method. Most of those were relaxed by a learned potential and then loosely by DFT, which in a few left the potential's cell as it was.", "In our tests the cohesive energies of 22 transition metals missed by 0.4 eV per atom on average, and a compound carries its elements' errors in proportion.", "The states at the Fermi level are averaged over about 0.1 eV.", "A label such as Si1 counts that element's sites, in the structure's order.", "The formation energy is relative to ω-Ti (lower in r²SCAN than its usual form), antiferromagnetic δ-Mn (lower in r²SCAN than its usual form) and diamond Si.", "r²SCAN can give a metal moments that are too large, or that the real one lacks, and can choose the wrong order.", "r²SCAN's large moments on Mn made several metals' volumes over 5% too large in our tests."], "structure": {"cell": {"a": 6.452, "c": 3.564}, "sites": [["Ti", "3f", 0.4139, 0, 0], ["Mn", "3g", 0.7502, 0, 0.5], ["Si", "1a", 0, 0, 0], ["Si", "2d", "1/3", "2/3", 0.5]], "relaxed_in": "r²SCAN", "before_relaxation": {"source": "a calculated one from the Alexandria database", "space_group": "P-62m", "cell": {"a": 6.528, "c": 3.183}, "sites": [["Ti", "3f", 0.4031, 0, 0], ["Mn", "3g", 0.7422, 0, 0.5], ["Si", "1a", 0, 0, 0], ["Si", "2d", "1/3", "2/3", 0.5]]}}, "values": {"formation_energy_eV_per_atom": -0.667, "energy_above_hull_meV_per_atom": 0, "cohesive_energy_eV_per_atom": 4.86, "band_gap_eV": 0.0, "states_at_fermi_level_per_eV_per_atom": 0.44, "unenhanced_sommerfeld_coefficient_mJ_per_K2_per_mol_of_atoms": 1.03, "density_g_per_cm3": 5.08, "volume_Å3_per_atom": 14.27, "magnetic_order": "ferrimagnetic", "kind_of_order_is_decided_in_this_method": true, "net_moment_μB_per_formula_unit": 2.47, "dimensions_of_bonding": 3, "is_polar": false, "nearest_neighbours_Å": {"Mn–Si": 2.4, "Ti–Si": 2.64}, "neighbours": {"Ti": "5 Si (4 at 2.64 and 1 at 2.67 Å), 6 Mn (2 at 2.81 and 4 at 2.93 Å) and 4 Ti at 3.37 Å", "Mn": "4 Si (2 at 2.40 and 2 at 2.46 Å), 2 Mn at 2.79 Å and 6 Ti (2 at 2.81 and 4 at 2.93 Å)", "Si1": "6 Mn at 2.40 Å and 3 Ti at 2.67 Å", "Si2": "3 Mn at 2.46 Å and 6 Ti at 2.64 Å"}, "shortest_distances_of_other_pairs_Å": {"Si–Si": 3.56}, "lowest_mixture_of_other_formulas": [{"formula": "Mn3Si", "space_group": "I4/mmm", "share_of_atoms": 0.444, "formation_energy_eV_per_atom": -0.283, "structure_is_from": "our own calculations"}, {"formula": "Ti5Si3", "space_group": "P6_3/mcm", "share_of_atoms": 0.356, "formation_energy_eV_per_atom": -0.802, "structure_is_from": "the Materials Project"}, {"formula": "Ti5Si4", "space_group": "P4_12_12", "share_of_atoms": 0.2, "formation_energy_eV_per_atom": -0.819, "structure_is_from": "the Materials Project"}], "energy_above_that_mixture_meV_per_atom": -92}, "notes_on_the_results": {"notes": ["Another structure of this formula, one built by analogy with a form of TiNiSi, in space group Pnma, lies 13 meV per atom above the crystal."]}, "run_times": {"relaxation_and_ground_state": ["The learned potential PET-OMat, first guess at the structure, which DFT may not use (9 atoms): 9 s on 4 vCPUs (Intel Xeon).", "r²SCAN single point, 3 runs (9 atoms, spin-polarised): from 36 s (396 k-points, light settings) to 1.7 min (112 k-points) on 4 vCPUs (AMD EPYC), summing to 3.0 min.", "r²SCAN relaxation, 5 runs (spin-polarised): from 12 s (9 atoms, 396 k-points, 2 steps) to 49 s (18 atoms, 144 k-points, 8 steps) on 16 vCPUs (AMD EPYC), summing to 2.5 min.", "r²SCAN single point, 6 runs (spin-polarised): from 16 s (9 atoms, 396 k-points, light settings) to 46 s (18 atoms, 6×6×6 k-mesh, light settings) on 4 vCPUs (AMD EPYC), summing to 3.1 min.", "r²SCAN single point, 11 runs (spin-polarised): from 13 s (18 atoms, 198 k-points, light settings) to 43 s (18 atoms, 336 k-points) on 16 vCPUs (AMD EPYC), summing to 4.5 min.", "r²SCAN single point with band energies (9 atoms, 896 k-points, bands at 148 k-points, spin-polarised): 21 s on 16 vCPUs (AMD EPYC).", "Together these used 2.4 vCPU-hours."]}}